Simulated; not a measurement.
{"formula": "CeRhSi3", "space_group": "I4mm", "property": "surface energy and work function", "of": {"face": "(1 0 1)", "terminations": ["Si, with Si at 0.58 Å and Rh at 1.52 Å beneath it as cut", "Ce, with Si at 0.91 Å beneath it as cut"]}, "method": {"name": "r²SCAN on a slab", "program": "dft", "known_error": "In our r²SCAN tests on four faces of Fe and Ni, work functions were 0.25 to 1.0 eV too low, and Fe's mean surface energy matched measurement; other magnets' are untested."}, "notes": ["Its f electrons can settle in other orbitals than the crystal's, which isn't checked directly. In our tests that moved a metal's surface energy by about 0.1 J/m², and made an oxide's far too high.", "The surface stress is rough: in our test on one face of a metal, it went from 0.8 to 1.9 N/m with the mesh and the thickness.", "The moments are sizes, for each element's outermost atoms, however deep those lie. Each is within a sphere whose radius is about 0.4 of its atom's shortest bond, so a change in that bond at the face changes the value by that alone.", "The cut breaks 26.6 Ce–Si (3.10 to 3.35 Å), 8.9 Ce–Rh (3.36 Å), 4.4 Rh–Si (2.36 Å) and 4.4 Si–Si (2.58 Å) bonds per nm², for the two new faces together.", "The slab's two sides differ, so its energy and stress are their means, and any pair of numbers is in the order of the terminations.", "The slab is bare and stoichiometric. A learned potential (PET-OMat) chose its cut and starting positions, from which r²SCAN relaxed it, with its middle held. A reconstruction may have been missed, and no other thickness was tried.", "The remaining notes are on the crystal's structure and ground state.", "r²SCAN leaves the 4f electron of trivalent Ce at the Fermi level, which can make an insulator a metal. A partly filled 4f shell has several states in r²SCAN, and a calculation can end in one that is up to 0.1 eV per atom above the lowest.", "r²SCAN can give a metal moments that are too large, or that the real one lacks, and can choose the wrong order."], "caution": "Some of these results are doubtful; see the notes after them.", "structure": {"cell": {"a": 4.223, "c": 9.807}, "sites": [["Ce", "2a", 0, 0, 0], ["Rh", "2a", 0, 0, 0.3429], ["Si", "2a", 0, 0, 0.5841], ["Si", "4b", 0, 0.5, 0.2346]], "relaxed_in": "r²SCAN", "starting_structure": "a calculated one from the Materials Project", "slab": {"atoms": 20, "thickness_A": 15.5, "surface_cell": {"a": 4.22, "b": 5.74, "gamma": 111.6}}}, "values": {"mean_surface_energy_J_per_m2": 1.52, "work_function_eV": [4.9, 2.08], "mean_tensile_surface_stress_averaged_over_directions_N_per_m": 1.2, "outer_atoms_move_out_from_slab_middle_A": [{"Si": -0.13}, {"Ce": -0.24}], "moment_within_spheres_of_topmost_atoms_μB": [{"Ce": 0.81}, {"Ce": 0.99}], "their_moment_within_spheres_in_the_crystal_μB": [{"Ce": 0.82}, {"Ce": 0.82}]}, "ground_state": {"method": "r²SCAN", "program": "dft", "energy_above_hull_meV_per_atom": 0, "magnetic_order": "antiferromagnetic"}, "notes_on_the_results": {"notes": ["Those differ slightly, which adds to the error of any difference between the runs, and can by itself fail a check.", "The final run lies 0.02 J/m² above the end of the relaxation, so it may be in another state of its spins or orbitals, in which the atoms weren't relaxed.", "The slab was started in the crystal's magnetic order, and no other was tried, but the spins of some Ce atoms near a face turned over.", "The final run leaves forces of up to 0.11 eV/Å, so the moves are rough.", "Another cut of this face gives 1.45 J/m², as the mean of its two sides."]}, "run_times": {"this_property": ["The learned potential PET-OMat, first guess at the structure, which DFT may not use (10 atoms): 11 s on 4 vCPUs (AMD EPYC).", "The learned potential PET-OMat, screening and relaxations of candidate slabs, 3 runs (at most 96 atoms): from 54 s (1 face) to 2.3 min (12 faces) on 16 vCPUs, summing to 4.3 min.", "r²SCAN relaxation in a fixed cell, with its SCF unconverged, 2 runs (spin-polarised, cell with vacuum): 13 min (20 atoms, 81 k-points) and 17 min (50 atoms, 20 k-points) on 16 vCPUs (Intel Xeon).", "r²SCAN relaxation in a fixed cell (50 atoms, 20 k-points, spin-polarised, cell with vacuum, 5 steps): 3.2 h on 16 vCPUs (AMD EPYC).", "r²SCAN relaxation in a fixed cell (20 atoms, 81 k-points, spin-polarised, cell with vacuum, 5 steps): 22 min on 32 vCPUs (Intel Xeon).", "r²SCAN single point, 5 runs (spin-polarised): from 72 s (10 atoms, 1,274 k-points) to 12 min (40 atoms, 70 k-points, cell with vacuum) on 16 vCPUs, summing to 24 min.", "r²SCAN single point, 2 runs (spin-polarised): 7 s (10 atoms, 1,302 k-points) and 10 s (20 atoms, 630 k-points) on one H100 GPU.", "r²SCAN relaxation in a fixed cell, 2 runs (spin-polarised, cell with vacuum): 60 s (30 atoms, 45 k-points, 5 steps) and 8.8 min (40 atoms, 35 k-points, 7 steps) on 16 vCPUs (Intel Xeon).", "r²SCAN single point (20 atoms, 169 k-points, spin-polarised, cell with vacuum): 60 min on 16 vCPUs (Intel Xeon).", "Together these used 97 vCPU-hours and 17 s of an H100.", "These runs were for 4 cuts of its faces together."]}}